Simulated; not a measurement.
{"material": "amorphous Si₀.₉Sr₀.₁O₁.₉ on GaN", "family": "amorphous insulators on GaN and silicon carbide", "design": {"channel": "GaN", "host": "Si", "guest": "Sr", "share": 0.1, "nitrogen": 0}, "what": "one periodic stack of amorphous Si₀.₉Sr₀.₁O₁.₉ and GaN(0001), with two interfaces", "formula": "Ga120Sr4H18N120O87Si37", "method": "Quenched from the melt with the learned potential PET-MAD, and partly relaxed in r²SCAN with the channel's inner planes held. The barriers use this stack's line-up, HSE06 edges for the channel, and dielectric-dependent PBE0 edges for the vibrating glass. The channel is two mirrored halves, whose backs are capped with hydrogen and face each other across a gap.", "check_against_measurements": {"summary": "Barriers for holes were compared with 18 photoemission values from three groups, mostly of simple oxides on GaN. A change of insulator within one group's values was 0.63 eV off, against 1.03 eV for predicting no change, but among the metal oxides alone it was hardly better than predicting no change. Barriers for electrons failed the same check (1.6 eV off, no better than no change), and oxynitrides, the interface's own dipole and the other properties are unchecked.", "properties": {"barrier for holes": {"bar": "missed, with an error in a change of 0.63 eV, where 0.5 was allowed and predicting no change gives 1.03", "least_change_taken_as_resolved": "0.65 eV"}}, "failed": {"barrier for electrons": "an error in a change of 1.63 eV, against a bar of 0.50 and 1.60 for predicting no change"}}, "known_limit": "Against 12 measured cases on GaN and SiC, ten of this method's conduction edges were within about 0.8 eV, as often high as low. MgO's was about 3 eV too low, and that of an oxide of Al and Ti 1.5 eV too high. So a change in the barrier for electrons between insulators was no better than predicting none.", "caveats": ["By our own rule, a cell is partly crystallised if its cations' strongest Bragg peak is over half a perfect crystal's. Glassy ones have 0.15 to 0.4 of it, and some lie between.", "The hybrid's gaps of these glasses can miss those of real films by about 2 eV either way. Silica's is 9.9 eV against a measured 8.9 (Afanas'ev and Stesmans, 2000), and MgO's barriers on GaN are 2.3 eV for holes and 0.1 for electrons, against a measured 1.2 and 2.8 (Supardan and colleagues, 2019)."], "against_photoemission": "This very pair wasn't compared. In the check's SiO₂ on GaN, the barrier for holes is within 0.1 eV of the median of 2 series of measurements (whose values span 1.2 eV). This design may miss by another amount.", "quench_ps": 13.8, "partly_crystallised": false, "strongest_bragg_peak_of_the_cations": 0.222, "barriers_ev": {"electrons": 4.222, "holes": 1.145}, "r2scan_gap_at_one_k_point_ev": 1.23, "largest_force_left_ev_angstrom": 0.091, "structure_from_learned_potential": {"lattice_angstrom": [[9.567, 5.524, 0.0], [-9.567, 5.524, 0.0], [0.0, 0.0, 46.921]], "sites_fractional": [["Ga", 0.9987, 0.5037, 0.597], ["Ga", 0.1718, 0.8364, 0.5988], ["Ga", 0.0044, 0.0056, 0.5955], ["Ga", 0.1647, 0.3315, 0.5948], ["Ga", 0.3383, 0.6689, 0.5932], ["Ga", 0.3401, 0.1606, 0.6009], ["Ga", 0.5032, 0.5045, 0.6009], ["Ga", 0.6747, 0.8389, 0.5971], ["Ga", 0.5049, 0.0019, 0.5946], ["Ga", 0.6672, 0.3398, 0.6002], ["Ga", 0.8356, 0.6687, 0.5968], ["Ga", 0.8343, 0.1756, 0.5992], ["N", 0.1714, 0.6695, 0.5843], ["N", 0.3351, 0.9969, 0.5835], ["N", 0.1754, 0.1658, 0.5843], ["N", 0.3352, 0.5001, 0.585], ["N", 0.5056, 0.8301, 0.5825], ["N", 0.4967, 0.3347, 0.5864], ["N", 0.6691, 0.6669, 0.5846], ["N", 0.8387, 0.0104, 0.5842], ["N", 0.6691, 0.1759, 0.5842], ["N", 0.8311, 0.5026, 0.5835], ["N", 0.0025, 0.8358, 0.5846], ["N", 0.0001, 0.3393, 0.5834], ["Ga", 0.1664, 0.667, 0.5422], ["Ga", 0.3331, 1.0, 0.5424], ["Ga", 0.169, 0.166, 0.5425], ["Ga", 0.3345, 0.4995, 0.5423], ["Ga", 0.5013, 0.8333, 0.5412], ["Ga", 0.4993, 0.3331, 0.5441], ["Ga", 0.6665, 0.6658, 0.5428], ["Ga", 0.8339, 0.0022, 0.5425], ["Ga", 0.6681, 0.1695, 0.5428], ["Ga", 0.8319, 0.4995, 0.5424], ["Ga", 0.0002, 0.8332, 0.5425], ["Ga", 0.9989, 0.3338, 0.5423], ["N", 0.0, 0.5, 0.529], ["N", 0.1667, 0.8333, 0.529], ["N", 0.0, 0.0, 0.529], ["N", 0.1667, 0.3333, 0.529], ["N", 0.3333, 0.6667, 0.529], ["N", 0.3333, 0.1667, 0.529], ["N", 0.5, 0.5, 0.529], ["N", 0.6667, 0.8333, 0.529], ["N", 0.5, 0.0, 0.529], ["N", 0.6667, 0.3333, 0.529], ["N", 0.8333, 0.6667, 0.529], ["N", 0.8333, 0.1667, 0.529], ["Ga", 0.0, 0.5, 0.4873], ["Ga", 0.1667, 0.8333, 0.4873], ["Ga", 0.0, 0.0, 0.4873], ["Ga", 0.1667, 0.3333, 0.4873], ["Ga", 0.3333, 0.6667, 0.4873], ["Ga", 0.3333, 0.1667, 0.4873], ["Ga", 0.5, 0.5, 0.4873], ["Ga", 0.6667, 0.8333, 0.4873], ["Ga", 0.5, 0.0, 0.4873], ["Ga", 0.6667, 0.3333, 0.4873], ["Ga", 0.8333, 0.6667, 0.4873], ["Ga", 0.8333, 0.1667, 0.4873], ["N", 0.1667, 0.6667, 0.4736], ["N", 0.3333, 1.0, 0.4736], ["N", 0.1667, 0.1667, 0.4736], ["N", 0.3333, 0.5, 0.4736], ["N", 0.5, 0.8333, 0.4736], ["N", 0.5, 0.3333, 0.4736], ["N", 0.6667, 0.6667, 0.4736], ["N", 0.8333, 1.0, 0.4736], ["N", 0.6667, 0.1667, 0.4736], ["N", 0.8333, 0.5, 0.4736], ["N", 0.0, 0.8333, 0.4736], ["N", 1.0, 0.3333, 0.4736], ["Ga", 0.1667, 0.6667, 0.4319], ["Ga", 0.3333, 1.0, 0.4319], ["Ga", 0.1667, 0.1667, 0.4319], ["Ga", 0.3333, 0.5, 0.4319], ["Ga", 0.5, 0.8333, 0.4319], ["Ga", 0.5, 0.3333, 0.4319], ["Ga", 0.6667, 0.6667, 0.4319], ["Ga", 0.8333, 1.0, 0.4319], ["Ga", 0.6667, 0.1667, 0.4319], ["Ga", 0.8333, 0.5, 0.4319], ["Ga", 0.0, 0.8333, 0.4319], ["Ga", 1.0, 0.3333, 0.4319], ["N", 0.0, 0.5, 0.4183], ["N", 0.1667, 0.8333, 0.4183], ["N", 0.0, 0.0, 0.4183], ["N", 0.1667, 0.3333, 0.4183], ["N", 0.3333, 0.6667, 0.4183], ["N", 0.3333, 0.1667, 0.4183], ["N", 0.5, 0.5, 0.4183], ["N", 0.6667, 0.8333, 0.4183], ["N", 0.5, 0.0, 0.4183], ["N", 0.6667, 0.3333, 0.4183], ["N", 0.8333, 0.6667, 0.4183], ["N", 0.8333, 0.1667, 0.4183], ["Ga", 0.0, 0.5, 0.3766], ["Ga", 0.1667, 0.8333, 0.3766], ["Ga", 0.0, 0.0, 0.3766], ["Ga", 0.1667, 0.3333, 0.3766], ["Ga", 0.3333, 0.6667, 0.3766], ["Ga", 0.3333, 0.1667, 0.3766], ["Ga", 0.5, 0.5, 0.3766], ["Ga", 0.6667, 0.8333, 0.3766], ["Ga", 0.5, 0.0, 0.3766], ["Ga", 0.6667, 0.3333, 0.3766], ["Ga", 0.8333, 0.6667, 0.3766], ["Ga", 0.8333, 0.1667, 0.3766], ["N", 0.1667, 0.6667, 0.3629], ["N", 0.3333, 1.0, 0.3629], ["N", 0.1667, 0.1667, 0.3629], ["N", 0.3333, 0.5, 0.3629], ["N", 0.5, 0.8333, 0.3629], ["N", 0.5, 0.3333, 0.3629], ["N", 0.6667, 0.6667, 0.3629], ["N", 0.8333, 1.0, 0.3629], ["N", 0.6667, 0.1667, 0.3629], ["N", 0.8333, 0.5, 0.3629], ["N", 0.0, 0.8333, 0.3629], ["N", 1.0, 0.3333, 0.3629], ["H", 0.3333, 1.0, 0.3412], ["H", 0.1667, 0.1667, 0.3412], ["H", 0.3333, 0.5, 0.3412], ["H", 0.5, 0.8333, 0.3412], ["H", 0.6667, 0.6667, 0.3412], ["H", 0.6667, 0.1667, 0.3412], ["H", 0.8333, 0.5, 0.3412], ["H", 0.0, 0.8333, 0.3412], ["H", 1.0, 0.3333, 0.3412], ["Ga", 0.0085, 0.4995, 0.9969], ["Ga", 0.1589, 0.8302, 0.9983], ["Ga", 0.9939, 0.9981, 0.9997], ["Ga", 0.1706, 0.3311, 0.9996], ["Ga", 0.3361, 0.6696, 0.0025], ["Ga", 0.3286, 0.166, 0.0068], ["Ga", 0.4998, 0.5063, 0.0017], ["Ga", 0.6694, 0.8404, 0.9977], ["Ga", 0.4965, 0.9998, 0.0], ["Ga", 0.6612, 0.3337, 0.0013], ["Ga", 0.8319, 0.6639, 0.0005], ["Ga", 0.8236, 0.1703, 0.9992], ["N", 0.165, 0.6684, 0.0133], ["N", 0.3267, 0.9962, 0.0131], ["N", 0.1603, 0.1612, 0.0148], ["N", 0.3317, 0.4991, 0.0149], ["N", 0.5035, 0.8381, 0.0136], ["N", 0.4957, 0.3345, 0.0147], ["N", 0.6697, 0.6738, 0.0137], ["N", 0.8317, 0.0074, 0.0134], ["N", 0.6589, 0.1678, 0.015], ["N", 0.8356, 0.4948, 0.0126], ["N", 0.9964, 0.8325, 0.0136], ["N", 0.0007, 0.3305, 0.0119], ["Ga", 0.1655, 0.6665, 0.0549], ["Ga", 0.3324, 0.9975, 0.0556], ["Ga", 0.1639, 0.1658, 0.0563], ["Ga", 0.3328, 0.4994, 0.0559], ["Ga", 0.5019, 0.8344, 0.0552], ["Ga", 0.5009, 0.3346, 0.0565], ["Ga", 0.6681, 0.6692, 0.0552], ["Ga", 0.8327, 0.001, 0.0547], ["Ga", 0.6661, 0.1666, 0.0558], ["Ga", 0.8347, 0.4994, 0.0548], ["Ga", 1.0, 0.8336, 0.055], ["Ga", 0.9998, 0.3329, 0.0543], ["N", 0.0, 0.5, 0.069], ["N", 0.1667, 0.8333, 0.069], ["N", 0.0, 0.0, 0.069], ["N", 0.1667, 0.3333, 0.069], ["N", 0.3333, 0.6667, 0.069], ["N", 0.3333, 0.1667, 0.069], ["N", 0.5, 0.5, 0.069], ["N", 0.6667, 0.8333, 0.069], ["N", 0.5, 0.0, 0.069], ["N", 0.6667, 0.3333, 0.069], ["N", 0.8333, 0.6667, 0.069], ["N", 0.8333, 0.1667, 0.069], ["Ga", 0.0, 0.5, 0.1107], ["Ga", 0.1667, 0.8333, 0.1107], ["Ga", 0.0, 0.0, 0.1107], ["Ga", 0.1667, 0.3333, 0.1107], ["Ga", 0.3333, 0.6667, 0.1107], ["Ga", 0.3333, 0.1667, 0.1107], ["Ga", 0.5, 0.5, 0.1107], ["Ga", 0.6667, 0.8333, 0.1107], ["Ga", 0.5, 0.0, 0.1107], ["Ga", 0.6667, 0.3333, 0.1107], ["Ga", 0.8333, 0.6667, 0.1107], ["Ga", 0.8333, 0.1667, 0.1107], ["N", 0.1667, 0.6667, 0.1243], ["N", 0.3333, 1.0, 0.1243], ["N", 0.1667, 0.1667, 0.1243], ["N", 0.3333, 0.5, 0.1243], ["N", 0.5, 0.8333, 0.1243], ["N", 0.5, 0.3333, 0.1243], ["N", 0.6667, 0.6667, 0.1243], ["N", 0.8333, 1.0, 0.1243], ["N", 0.6667, 0.1667, 0.1243], ["N", 0.8333, 0.5, 0.1243], ["N", 0.0, 0.8333, 0.1243], ["N", 1.0, 0.3333, 0.1243], ["Ga", 0.1667, 0.6667, 0.1661], ["Ga", 0.3333, 1.0, 0.1661], ["Ga", 0.1667, 0.1667, 0.1661], ["Ga", 0.3333, 0.5, 0.1661], ["Ga", 0.5, 0.8333, 0.1661], ["Ga", 0.5, 0.3333, 0.1661], ["Ga", 0.6667, 0.6667, 0.1661], ["Ga", 0.8333, 1.0, 0.1661], ["Ga", 0.6667, 0.1667, 0.1661], ["Ga", 0.8333, 0.5, 0.1661], ["Ga", 0.0, 0.8333, 0.1661], ["Ga", 1.0, 0.3333, 0.1661], ["N", 0.0, 0.5, 0.1797], ["N", 0.1667, 0.8333, 0.1797], ["N", 0.0, 0.0, 0.1797], ["N", 0.1667, 0.3333, 0.1797], ["N", 0.3333, 0.6667, 0.1797], ["N", 0.3333, 0.1667, 0.1797], ["N", 0.5, 0.5, 0.1797], ["N", 0.6667, 0.8333, 0.1797], ["N", 0.5, 0.0, 0.1797], ["N", 0.6667, 0.3333, 0.1797], ["N", 0.8333, 0.6667, 0.1797], ["N", 0.8333, 0.1667, 0.1797], ["Ga", 0.0, 0.5, 0.2214], ["Ga", 0.1667, 0.8333, 0.2214], ["Ga", 0.0, 0.0, 0.2214], ["Ga", 0.1667, 0.3333, 0.2214], ["Ga", 0.3333, 0.6667, 0.2214], ["Ga", 0.3333, 0.1667, 0.2214], ["Ga", 0.5, 0.5, 0.2214], ["Ga", 0.6667, 0.8333, 0.2214], ["Ga", 0.5, 0.0, 0.2214], ["Ga", 0.6667, 0.3333, 0.2214], ["Ga", 0.8333, 0.6667, 0.2214], ["Ga", 0.8333, 0.1667, 0.2214], ["N", 0.1667, 0.6667, 0.235], ["N", 0.3333, 1.0, 0.235], ["N", 0.1667, 0.1667, 0.235], ["N", 0.3333, 0.5, 0.235], ["N", 0.5, 0.8333, 0.235], ["N", 0.5, 0.3333, 0.235], ["N", 0.6667, 0.6667, 0.235], ["N", 0.8333, 1.0, 0.235], ["N", 0.6667, 0.1667, 0.235], ["N", 0.8333, 0.5, 0.235], ["N", 0.0, 0.8333, 0.235], ["N", 1.0, 0.3333, 0.235], ["H", 0.3333, 1.0, 0.2568], ["H", 0.1667, 0.1667, 0.2568], ["H", 0.3333, 0.5, 0.2568], ["H", 0.5, 0.8333, 0.2568], ["H", 0.6667, 0.6667, 0.2568], ["H", 0.6667, 0.1667, 0.2568], ["H", 0.8333, 0.5, 0.2568], ["H", 0.0, 0.8333, 0.2568], ["H", 1.0, 0.3333, 0.2568], ["O", 0.8789, 0.0384, 0.9146], ["Si", 0.1432, 0.7857, 0.9272], ["O", 0.0084, 0.6481, 0.6845], ["Si", 0.5387, 0.1291, 0.7638], ["Sr", 0.9046, 0.2997, 0.9165], ["Si", 0.4099, 0.7352, 0.8148], ["Si", 0.7529, 0.4164, 0.785], ["O", 0.4389, 0.197, 0.7486], ["O", 0.34, 0.4816, 0.6834], ["O", 0.5127, 0.3871, 0.6835], ["Si", 0.3739, 0.4671, 0.8346], ["O", 0.3947, 0.7488, 0.7808], ["O", 0.8511, 0.6309, 0.9633], ["O", 0.6032, 0.0628, 0.7877], ["O", 0.0023, 0.4052, 0.8382], ["Si", 0.7585, 0.121, 0.7252], ["Si", 0.6267, 0.3494, 0.6699], ["Si", 0.2038, 0.9983, 0.8766], ["O", 0.9645, 0.1925, 0.8706], ["O", 0.2182, 0.6954, 0.9226], ["O", 0.1346, 0.0001, 0.8025], ["O", 0.1751, 0.893, 0.85], ["O", 0.6518, 0.7098, 0.7657], ["Si", 0.9304, 0.4798, 0.6945], ["O", 0.0194, 0.2108, 0.8139], ["O", 0.0136, 0.0068, 0.6391], ["O", 0.4105, 0.3408, 0.9246], ["O", 0.1395, 0.2239, 0.9116], ["O", 0.8399, 0.8703, 0.6848], ["O", 0.9893, 0.3996, 0.6756], ["Si", 0.0133, 0.1088, 0.8924], ["O", 0.345, 0.1015, 0.6375], ["O", 0.3052, 0.0653, 0.6973], ["Si", 0.6253, 0.1697, 0.9476], ["Si", 0.9678, 0.3726, 0.7541], ["O", 0.7545, 0.9455, 0.7993], ["O", 0.0706, 0.4923, 0.9594], ["O", 0.0174, 0.7261, 0.8093], ["O", 0.7264, 0.9572, 0.7245], ["O", 0.4628, 0.6253, 0.8214], ["O", 0.3544, 0.6653, 0.9647], ["Si", 0.082, 0.0217, 0.7719], ["Si", 0.8434, 0.9255, 0.9411], ["O", 0.5523, 0.1824, 0.6728], ["Si", 0.8244, 0.6489, 0.931], ["O", 0.8324, 0.2037, 0.637], ["O", 0.2509, 0.6636, 0.8284], ["O", 0.7759, 0.1784, 0.693], ["Si", 0.5565, 0.4174, 0.9424], ["Sr", 0.5117, 0.4658, 0.7657], ["Si", 0.0964, 0.1728, 0.6541], ["O", 0.6526, 0.1653, 0.738], ["O", 0.1193, 0.2883, 0.6315], ["O", 0.1684, 0.7328, 0.7541], ["O", 0.8906, 0.6588, 0.8592], ["O", 0.6244, 0.9277, 0.6763], ["O", 0.9688, 0.6642, 0.9134], ["O", 0.3048, 0.2792, 0.721], ["O", 0.2501, 0.4634, 0.8557], ["Si", 0.9339, 0.2357, 0.8388], ["Sr", 0.5759, 0.3041, 0.8707], ["O", 0.124, 0.1819, 0.7686], ["O", 0.8368, 0.4219, 0.885], ["Si", 0.8917, 0.2338, 0.6687], ["O", 0.975, 0.5448, 0.6332], ["O", 0.5473, 0.5196, 0.9647], ["O", 0.7791, 0.2111, 0.9626], ["Si", 0.8658, 0.8602, 0.6512], ["O", 0.5074, 0.5477, 0.6386], ["Si", 0.8645, 0.6535, 0.8247], ["Si", 0.1364, 0.3006, 0.7901], ["Si", 0.9461, 0.5792, 0.8798], ["Si", 0.4906, 0.8845, 0.6568], ["O", 0.8742, 0.3771, 0.7797], ["O", 0.6642, 0.394, 0.6369], ["O", 0.705, 0.8843, 0.9596], ["O", 0.9683, 0.4743, 0.7278], ["O", 0.1405, 0.8238, 0.9596], ["O", 0.6467, 0.1906, 0.9147], ["Si", 0.0159, 0.6839, 0.6503], ["Si", 0.3105, 0.8288, 0.7697], ["O", 0.1009, 0.6027, 0.8734], ["O", 0.7667, 0.1402, 0.8334], ["O", 0.7915, 0.7403, 0.8146], ["O", 0.1524, 0.8147, 0.6375], ["O", 0.7667, 0.4293, 0.6895], ["O", 0.2316, 0.3054, 0.9649], ["Si", 0.1572, 0.8767, 0.8163], ["O", 0.888, 0.726, 0.6424], ["O", 0.4129, 0.9699, 0.7524], ["O", 0.4994, 0.034, 0.962], ["O", 0.4145, 0.7136, 0.6507], ["O", 0.8215, 0.7878, 0.9234], ["O", 0.1135, 0.4081, 0.7699], ["O", 0.9809, 0.9905, 0.961], ["O", 0.7766, 0.4879, 0.817], ["Si", 0.7673, 0.8159, 0.7863], ["O", 0.291, 0.8909, 0.8006], ["O", 0.5998, 0.3084, 0.96], ["O", 0.058, 0.0091, 0.8773], ["O", 0.9214, 0.8959, 0.7682], ["O", 0.7594, 0.5247, 0.7618], ["O", 0.4714, 0.4163, 0.8466], ["O", 0.7368, 0.8427, 0.6334], ["Si", 0.661, 0.0079, 0.8122], ["O", 0.3768, 0.9152, 0.6708], ["Si", 0.6913, 0.8598, 0.6963], ["Si", 0.3508, 0.3428, 0.6892], ["Si", 0.3047, 0.129, 0.7283], ["O", 0.9071, 0.2158, 0.7414], ["O", 0.3446, 0.137, 0.8749], ["Si", 0.3885, 0.0674, 0.6684], ["Sr", 0.9653, 0.7169, 0.7403], ["O", 0.5797, 0.693, 0.6913], ["O", 0.2437, 0.2204, 0.668], ["O", 0.2908, 0.3814, 0.8042], ["O", 0.9828, 0.159, 0.6767], ["O", 0.527, 0.8832, 0.8291], ["O", 0.5999, 0.2781, 0.7855], ["Si", 0.1539, 0.5342, 0.849], ["Si", 0.2622, 0.3384, 0.9315], ["O", 0.5534, 0.9771, 0.6292], ["Si", 0.4657, 0.6093, 0.6654], ["Si", 0.2257, 0.5837, 0.9437], ["O", 0.1606, 0.0065, 0.7434], ["O", 0.6844, 0.5075, 0.9198], ["O", 0.1921, 0.9107, 0.9057], ["O", 0.2523, 0.4778, 0.9239]]}, "structure_after_r2scan": {"lattice_angstrom": [[9.567, 5.524, 0.0], [-9.567, 5.524, 0.0], [0.0, 0.0, 46.921]], "sites_fractional": [["Ga", 0.9991, 0.5022, 0.597], ["Ga", 0.1712, 0.8349, 0.599], ["Ga", 0.0044, 0.0037, 0.5958], ["Ga", 0.1644, 0.3297, 0.5951], ["Ga", 0.3389, 0.668, 0.5944], ["Ga", 0.3405, 0.1585, 0.6011], ["Ga", 0.5034, 0.5027, 0.6007], ["Ga", 0.6747, 0.8373, 0.5971], ["Ga", 0.505, 0.0002, 0.5949], ["Ga", 0.6673, 0.3381, 0.6003], ["Ga", 0.835, 0.6668, 0.5976], ["Ga", 0.8341, 0.1738, 0.5996], ["N", 0.172, 0.6685, 0.5844], ["N", 0.3351, 0.9952, 0.5836], ["N", 0.1755, 0.164, 0.5844], ["N", 0.3347, 0.4989, 0.5851], ["N", 0.5058, 0.8287, 0.5825], ["N", 0.4968, 0.3329, 0.5863], ["N", 0.6692, 0.6654, 0.5845], ["N", 0.8393, 0.0093, 0.5843], ["N", 0.6692, 0.1742, 0.5843], ["N", 0.8313, 0.5016, 0.5837], ["N", 0.0021, 0.8343, 0.5847], ["N", 0.9999, 0.3377, 0.5835], ["Ga", 0.1669, 0.6671, 0.5425], ["Ga", 0.333, 0.9998, 0.5425], ["Ga", 0.169, 0.1658, 0.5427], ["Ga", 0.3344, 0.4997, 0.5426], ["Ga", 0.5012, 0.8329, 0.5415], ["Ga", 0.4993, 0.3329, 0.5441], ["Ga", 0.6668, 0.6657, 0.543], ["Ga", 0.8341, 0.0022, 0.5427], ["Ga", 0.6682, 0.1695, 0.543], ["Ga", 0.8319, 0.4996, 0.5426], ["Ga", 0.0, 0.8329, 0.5427], ["Ga", 0.9988, 0.3336, 0.5425], ["N", 0.0, 0.5, 0.529], ["N", 0.1667, 0.8333, 0.529], ["N", 0.0, 0.0, 0.529], ["N", 0.1667, 0.3333, 0.529], ["N", 0.3333, 0.6667, 0.529], ["N", 0.3333, 0.1667, 0.529], ["N", 0.5, 0.5, 0.529], ["N", 0.6667, 0.8333, 0.529], ["N", 0.5, 0.0, 0.529], ["N", 0.6667, 0.3333, 0.529], ["N", 0.8333, 0.6667, 0.529], ["N", 0.8333, 0.1667, 0.529], ["Ga", 0.0, 0.5, 0.4873], ["Ga", 0.1667, 0.8333, 0.4873], ["Ga", 0.0, 0.0, 0.4873], ["Ga", 0.1667, 0.3333, 0.4873], ["Ga", 0.3333, 0.6667, 0.4873], ["Ga", 0.3333, 0.1667, 0.4873], ["Ga", 0.5, 0.5, 0.4873], ["Ga", 0.6667, 0.8333, 0.4873], ["Ga", 0.5, 0.0, 0.4873], ["Ga", 0.6667, 0.3333, 0.4873], ["Ga", 0.8333, 0.6667, 0.4873], ["Ga", 0.8333, 0.1667, 0.4873], ["N", 0.1667, 0.6667, 0.4736], ["N", 0.3333, 1.0, 0.4736], ["N", 0.1667, 0.1667, 0.4736], ["N", 0.3333, 0.5, 0.4736], ["N", 0.5, 0.8333, 0.4736], ["N", 0.5, 0.3333, 0.4736], ["N", 0.6667, 0.6667, 0.4736], ["N", 0.8333, 1.0, 0.4736], ["N", 0.6667, 0.1667, 0.4736], ["N", 0.8333, 0.5, 0.4736], ["N", 0.0, 0.8333, 0.4736], ["N", 1.0, 0.3333, 0.4736], ["Ga", 0.1667, 0.6667, 0.4319], ["Ga", 0.3333, 1.0, 0.4319], ["Ga", 0.1667, 0.1667, 0.4319], ["Ga", 0.3333, 0.5, 0.4319], ["Ga", 0.5, 0.8333, 0.4319], ["Ga", 0.5, 0.3333, 0.4319], ["Ga", 0.6667, 0.6667, 0.4319], ["Ga", 0.8333, 1.0, 0.4319], ["Ga", 0.6667, 0.1667, 0.4319], ["Ga", 0.8333, 0.5, 0.4319], ["Ga", 0.0, 0.8333, 0.4319], ["Ga", 1.0, 0.3333, 0.4319], ["N", 0.0, 0.5, 0.4183], ["N", 0.1667, 0.8333, 0.4183], ["N", 0.0, 0.0, 0.4183], ["N", 0.1667, 0.3333, 0.4183], ["N", 0.3333, 0.6667, 0.4183], ["N", 0.3333, 0.1667, 0.4183], ["N", 0.5, 0.5, 0.4183], ["N", 0.6667, 0.8333, 0.4183], ["N", 0.5, 0.0, 0.4183], ["N", 0.6667, 0.3333, 0.4183], ["N", 0.8333, 0.6667, 0.4183], ["N", 0.8333, 0.1667, 0.4183], ["Ga", 0.0, 0.5, 0.3766], ["Ga", 0.1667, 0.8333, 0.3766], ["Ga", 0.0, 0.0, 0.3766], ["Ga", 0.1667, 0.3333, 0.3766], ["Ga", 0.3333, 0.6667, 0.3766], ["Ga", 0.3333, 0.1667, 0.3766], ["Ga", 0.5, 0.5, 0.3766], ["Ga", 0.6667, 0.8333, 0.3766], ["Ga", 0.5, 0.0, 0.3766], ["Ga", 0.6667, 0.3333, 0.3766], ["Ga", 0.8333, 0.6667, 0.3766], ["Ga", 0.8333, 0.1667, 0.3766], ["N", 0.1667, 0.6667, 0.3629], ["N", 0.3333, 1.0, 0.3629], ["N", 0.1667, 0.1667, 0.3629], ["N", 0.3333, 0.5, 0.3629], ["N", 0.5, 0.8333, 0.3629], ["N", 0.5, 0.3333, 0.3629], ["N", 0.6667, 0.6667, 0.3629], ["N", 0.8333, 1.0, 0.3629], ["N", 0.6667, 0.1667, 0.3629], ["N", 0.8333, 0.5, 0.3629], ["N", 0.0, 0.8333, 0.3629], ["N", 1.0, 0.3333, 0.3629], ["H", 0.3333, 1.0, 0.3412], ["H", 0.1667, 0.1667, 0.3412], ["H", 0.3333, 0.5, 0.3412], ["H", 0.5, 0.8333, 0.3412], ["H", 0.6667, 0.6667, 0.3412], ["H", 0.6667, 0.1667, 0.3412], ["H", 0.8333, 0.5, 0.3412], ["H", 0.0, 0.8333, 0.3412], ["H", 1.0, 0.3333, 0.3412], ["Ga", 0.0083, 0.4996, 0.9967], ["Ga", 0.1586, 0.8302, 0.998], ["Ga", 0.9934, 0.9983, 0.9996], ["Ga", 0.1705, 0.3313, 0.9996], ["Ga", 0.3356, 0.6692, 0.0023], ["Ga", 0.3284, 0.1668, 0.0059], ["Ga", 0.4998, 0.5062, 0.0015], ["Ga", 0.6696, 0.8407, 0.9975], ["Ga", 0.4963, 0.0001, 1.0], ["Ga", 0.6611, 0.3335, 0.001], ["Ga", 0.832, 0.6638, 0.0003], ["Ga", 0.8236, 0.1709, 0.999], ["N", 0.165, 0.6686, 0.0133], ["N", 0.3263, 0.9968, 0.013], ["N", 0.1602, 0.1613, 0.0148], ["N", 0.3319, 0.4991, 0.0149], ["N", 0.5035, 0.838, 0.0135], ["N", 0.4961, 0.3347, 0.0147], ["N", 0.6699, 0.674, 0.0136], ["N", 0.8314, 0.0078, 0.0134], ["N", 0.659, 0.1681, 0.015], ["N", 0.8353, 0.4947, 0.0126], ["N", 0.9965, 0.8327, 0.0135], ["N", 0.0008, 0.331, 0.012], ["Ga", 0.1655, 0.6666, 0.0548], ["Ga", 0.3322, 0.9977, 0.0553], ["Ga", 0.164, 0.1658, 0.0561], ["Ga", 0.3329, 0.4995, 0.0558], ["Ga", 0.5019, 0.8344, 0.055], ["Ga", 0.5007, 0.3345, 0.0563], ["Ga", 0.6682, 0.6693, 0.055], ["Ga", 0.8326, 0.0011, 0.0546], ["Ga", 0.6661, 0.1667, 0.0557], ["Ga", 0.8347, 0.4993, 0.0546], ["Ga", 0.9999, 0.8335, 0.0548], ["Ga", 0.9998, 0.333, 0.0542], ["N", 0.0, 0.5, 0.069], ["N", 0.1667, 0.8333, 0.069], ["N", 0.0, 0.0, 0.069], ["N", 0.1667, 0.3333, 0.069], ["N", 0.3333, 0.6667, 0.069], ["N", 0.3333, 0.1667, 0.069], ["N", 0.5, 0.5, 0.069], ["N", 0.6667, 0.8333, 0.069], ["N", 0.5, 0.0, 0.069], ["N", 0.6667, 0.3333, 0.069], ["N", 0.8333, 0.6667, 0.069], ["N", 0.8333, 0.1667, 0.069], ["Ga", 0.0, 0.5, 0.1107], ["Ga", 0.1667, 0.8333, 0.1107], ["Ga", 0.0, 0.0, 0.1107], ["Ga", 0.1667, 0.3333, 0.1107], ["Ga", 0.3333, 0.6667, 0.1107], ["Ga", 0.3333, 0.1667, 0.1107], ["Ga", 0.5, 0.5, 0.1107], ["Ga", 0.6667, 0.8333, 0.1107], ["Ga", 0.5, 0.0, 0.1107], ["Ga", 0.6667, 0.3333, 0.1107], ["Ga", 0.8333, 0.6667, 0.1107], ["Ga", 0.8333, 0.1667, 0.1107], ["N", 0.1667, 0.6667, 0.1243], ["N", 0.3333, 1.0, 0.1243], ["N", 0.1667, 0.1667, 0.1243], ["N", 0.3333, 0.5, 0.1243], ["N", 0.5, 0.8333, 0.1243], ["N", 0.5, 0.3333, 0.1243], ["N", 0.6667, 0.6667, 0.1243], ["N", 0.8333, 1.0, 0.1243], ["N", 0.6667, 0.1667, 0.1243], ["N", 0.8333, 0.5, 0.1243], ["N", 0.0, 0.8333, 0.1243], ["N", 1.0, 0.3333, 0.1243], ["Ga", 0.1667, 0.6667, 0.1661], ["Ga", 0.3333, 1.0, 0.1661], ["Ga", 0.1667, 0.1667, 0.1661], ["Ga", 0.3333, 0.5, 0.1661], ["Ga", 0.5, 0.8333, 0.1661], ["Ga", 0.5, 0.3333, 0.1661], ["Ga", 0.6667, 0.6667, 0.1661], ["Ga", 0.8333, 1.0, 0.1661], ["Ga", 0.6667, 0.1667, 0.1661], ["Ga", 0.8333, 0.5, 0.1661], ["Ga", 0.0, 0.8333, 0.1661], ["Ga", 1.0, 0.3333, 0.1661], ["N", 0.0, 0.5, 0.1797], ["N", 0.1667, 0.8333, 0.1797], ["N", 0.0, 0.0, 0.1797], ["N", 0.1667, 0.3333, 0.1797], ["N", 0.3333, 0.6667, 0.1797], ["N", 0.3333, 0.1667, 0.1797], ["N", 0.5, 0.5, 0.1797], ["N", 0.6667, 0.8333, 0.1797], ["N", 0.5, 0.0, 0.1797], ["N", 0.6667, 0.3333, 0.1797], ["N", 0.8333, 0.6667, 0.1797], ["N", 0.8333, 0.1667, 0.1797], ["Ga", 0.0, 0.5, 0.2214], ["Ga", 0.1667, 0.8333, 0.2214], ["Ga", 0.0, 0.0, 0.2214], ["Ga", 0.1667, 0.3333, 0.2214], ["Ga", 0.3333, 0.6667, 0.2214], ["Ga", 0.3333, 0.1667, 0.2214], ["Ga", 0.5, 0.5, 0.2214], ["Ga", 0.6667, 0.8333, 0.2214], ["Ga", 0.5, 0.0, 0.2214], ["Ga", 0.6667, 0.3333, 0.2214], ["Ga", 0.8333, 0.6667, 0.2214], ["Ga", 0.8333, 0.1667, 0.2214], ["N", 0.1667, 0.6667, 0.235], ["N", 0.3333, 1.0, 0.235], ["N", 0.1667, 0.1667, 0.235], ["N", 0.3333, 0.5, 0.235], ["N", 0.5, 0.8333, 0.235], ["N", 0.5, 0.3333, 0.235], ["N", 0.6667, 0.6667, 0.235], ["N", 0.8333, 1.0, 0.235], ["N", 0.6667, 0.1667, 0.235], ["N", 0.8333, 0.5, 0.235], ["N", 0.0, 0.8333, 0.235], ["N", 1.0, 0.3333, 0.235], ["H", 0.3333, 1.0, 0.2568], ["H", 0.1667, 0.1667, 0.2568], ["H", 0.3333, 0.5, 0.2568], ["H", 0.5, 0.8333, 0.2568], ["H", 0.6667, 0.6667, 0.2568], ["H", 0.6667, 0.1667, 0.2568], ["H", 0.8333, 0.5, 0.2568], ["H", 0.0, 0.8333, 0.2568], ["H", 1.0, 0.3333, 0.2568], ["O", 0.8787, 0.0378, 0.9144], ["Si", 0.1417, 0.7841, 0.9268], ["O", 0.0074, 0.6442, 0.6845], ["Si", 0.537, 0.1265, 0.7638], ["Sr", 0.9016, 0.2979, 0.9158], ["Si", 0.4108, 0.7367, 0.8159], ["Si", 0.7522, 0.4131, 0.7848], ["O", 0.4377, 0.1936, 0.7481], ["O", 0.337, 0.477, 0.6826], ["O", 0.5108, 0.3834, 0.6832], ["Si", 0.3748, 0.4676, 0.8347], ["O", 0.3969, 0.749, 0.7819], ["O", 0.8507, 0.6292, 0.9632], ["O", 0.6005, 0.0636, 0.7888], ["O", 0.0034, 0.4049, 0.8375], ["Si", 0.7572, 0.1159, 0.7256], ["Si", 0.6252, 0.3456, 0.6699], ["Si", 0.2015, 0.996, 0.876], ["O", 0.9672, 0.1954, 0.8706], ["O", 0.2192, 0.6959, 0.9225], ["O", 0.1344, 0.9994, 0.8024], ["O", 0.1711, 0.8883, 0.8497], ["O", 0.6527, 0.7092, 0.7649], ["Si", 0.9287, 0.4761, 0.6948], ["O", 0.021, 0.2091, 0.8138], ["O", 0.0125, 0.0025, 0.6393], ["O", 0.4093, 0.3396, 0.9248], ["O", 0.1389, 0.2198, 0.9119], ["O", 0.8381, 0.8641, 0.6848], ["O", 0.9868, 0.3946, 0.6761], ["Si", 0.0132, 0.1081, 0.8921], ["O", 0.346, 0.0976, 0.6375], ["O", 0.3034, 0.0616, 0.6971], ["Si", 0.6245, 0.1687, 0.9473], ["Si", 0.9655, 0.3679, 0.7542], ["O", 0.7504, 0.9424, 0.7992], ["O", 0.0703, 0.492, 0.9593], ["O", 0.0163, 0.725, 0.8082], ["O", 0.7244, 0.9515, 0.7247], ["O", 0.4649, 0.6282, 0.8229], ["O", 0.3531, 0.6623, 0.9646], ["Si", 0.082, 0.0219, 0.7719], ["Si", 0.8438, 0.9253, 0.9408], ["O", 0.5516, 0.1788, 0.6732], ["Si", 0.8247, 0.6476, 0.9308], ["O", 0.8297, 0.2004, 0.6373], ["O", 0.2515, 0.6648, 0.8293], ["O", 0.7725, 0.1716, 0.6933], ["Si", 0.5563, 0.4166, 0.942], ["Sr", 0.5135, 0.4646, 0.7665], ["Si", 0.0938, 0.1684, 0.6542], ["O", 0.6532, 0.1617, 0.7385], ["O", 0.1142, 0.2818, 0.6314], ["O", 0.171, 0.7274, 0.7541], ["O", 0.8928, 0.6589, 0.8586], ["O", 0.6248, 0.9222, 0.6759], ["O", 0.9675, 0.661, 0.9133], ["O", 0.3012, 0.2745, 0.7205], ["O", 0.2497, 0.4609, 0.8559], ["Si", 0.9356, 0.2354, 0.8385], ["Sr", 0.5759, 0.2955, 0.8678], ["O", 0.129, 0.1835, 0.7687], ["O", 0.8332, 0.4201, 0.8845], ["Si", 0.8887, 0.2289, 0.6691], ["O", 0.9764, 0.5411, 0.6333], ["O", 0.5479, 0.5183, 0.9646], ["O", 0.7787, 0.2108, 0.9625], ["Si", 0.8646, 0.8557, 0.6513], ["O", 0.5072, 0.5444, 0.6383], ["Si", 0.8646, 0.6525, 0.8242], ["Si", 0.1377, 0.3013, 0.79], ["Si", 0.9444, 0.5767, 0.8794], ["Si", 0.4899, 0.8807, 0.657], ["O", 0.8703, 0.3691, 0.7798], ["O", 0.6631, 0.3899, 0.6369], ["O", 0.7053, 0.8831, 0.9594], ["O", 0.9653, 0.4701, 0.7281], ["O", 0.1392, 0.8226, 0.9593], ["O", 0.6454, 0.1892, 0.9145], ["Si", 0.0157, 0.6796, 0.6504], ["Si", 0.3115, 0.8261, 0.7699], ["O", 0.0983, 0.5963, 0.874], ["O", 0.7683, 0.1396, 0.8335], ["O", 0.7908, 0.739, 0.8142], ["O", 0.1514, 0.8116, 0.6377], ["O", 0.7652, 0.4261, 0.6895], ["O", 0.2312, 0.3045, 0.965], ["Si", 0.1558, 0.8751, 0.8159], ["O", 0.887, 0.7215, 0.642], ["O", 0.4134, 0.9669, 0.7525], ["O", 0.4995, 0.0329, 0.962], ["O", 0.4142, 0.7102, 0.6499], ["O", 0.8241, 0.7879, 0.9235], ["O", 0.1119, 0.4065, 0.7698], ["O", 0.9803, 0.9918, 0.9611], ["O", 0.7769, 0.4864, 0.8167], ["Si", 0.7661, 0.8152, 0.786], ["O", 0.2901, 0.8894, 0.8005], ["O", 0.5989, 0.3071, 0.9599], ["O", 0.0569, 0.0089, 0.8764], ["O", 0.9209, 0.8981, 0.7682], ["O", 0.7606, 0.5221, 0.7617], ["O", 0.4714, 0.4134, 0.8456], ["O", 0.7374, 0.8396, 0.6332], ["Si", 0.6601, 0.0074, 0.8125], ["O", 0.3766, 0.9108, 0.6713], ["Si", 0.6896, 0.854, 0.6965], ["Si", 0.3488, 0.339, 0.6889], ["Si", 0.3028, 0.1258, 0.7281], ["O", 0.907, 0.2114, 0.7414], ["O", 0.3436, 0.1333, 0.8746], ["Si", 0.3884, 0.0632, 0.6686], ["Sr", 0.9675, 0.715, 0.7419], ["O", 0.5777, 0.6875, 0.691], ["O", 0.2424, 0.2167, 0.6675], ["O", 0.2918, 0.3868, 0.8039], ["O", 0.98, 0.1536, 0.6768], ["O", 0.5268, 0.8856, 0.8301], ["O", 0.5974, 0.2775, 0.7852], ["Si", 0.1543, 0.5325, 0.8491], ["Si", 0.2609, 0.3363, 0.9314], ["O", 0.5507, 0.9748, 0.6296], ["Si", 0.4642, 0.605, 0.6651], ["Si", 0.2249, 0.5823, 0.9434], ["O", 0.1596, 0.0038, 0.7435], ["O", 0.6841, 0.5078, 0.9197], ["O", 0.1868, 0.9082, 0.9054], ["O", 0.2499, 0.4749, 0.9238]]}, "definitions": "The barrier for holes is the channel's valence edge less the insulator's, and that for electrons is the insulator's conduction edge less the channel's. By our own rule, the glass's valence edge passes over one filled level for every 20 anions, which in oxides usually puts it 0.2 to 0.7 eV under the highest, and with nitrogen can put it further. Its conduction edge passes over up to as many empty levels that are spread over fewer than ten atoms.", "run_times": ["r²SCAN and HSE06 on the channel's crystal (4 atoms): 11 s on 16 vCPUs (Intel Xeon).", "melt, quench and vibrations of the glass with PET-MAD, 6 runs (116 atoms): 1,965 to 3,151 s each on 4 vCPUs (AMD EPYC).", "r²SCAN relaxation of the glass in the DFT code, 6 runs (116 atoms): 172 to 852 s each on 16 vCPUs (AMD EPYC, Intel Xeon).", "levels of the glass in the DFT code, once with HSE06 and twice with dielectric-dependent PBE0, 6 runs (116 atoms): 213 to 547 s each on 16 vCPUs (AMD EPYC, Intel Xeon).", "melt and quench of the insulator on the channel with PET-MAD, 10 runs (296 atoms): 1,206 to 2,821 s each on 16 vCPUs (AMD EPYC).", "r²SCAN relaxation of the stack in the DFT code, 10 runs (386 atoms): 437 to 824 s each on 16 vCPUs (AMD EPYC, Intel Xeon)."]}